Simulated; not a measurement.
{"formula": "MnTiTe3", "space_group": "R-3", "property": "electric field gradients and quadrupole couplings", "method": {"name": "r²SCAN+rVV10", "program": "dft", "known_error": "In our tests on 74 crystals, none a known magnet or with a U, 83 quadrupole couplings lay typically 10% from the measured ones, but small ones can be far off, and in four salts with nearly degenerate d orbitals Fe's Mössbauer splittings were mostly 1.6 to 3 times too large."}, "notes": ["The gradients are for atoms at rest. Vzz is the tensor's principal value of largest size. A coupling is the size of eQVzz/h, for the isotope's tabulated quadrupole moment Q (Stone, IAEA, INDC(NDS)-0833, 2021).", "Spin–orbit coupling is left out, which can move the gradients at and beside Te. In our tests it moved some heavy elements' by next to nothing, and Bi's in Bi₂Se₃ by over half.", "The gradients are those of the magnetic state, whose order, uneven filling of the orbitals or slight distortion can give a site a gradient or an asymmetry that the structure's symmetry forbids. Where it makes a site's atoms differ, the largest is given. An NQR line leaves out the hyperfine field of that order, which would split it.", "The remaining notes are on the crystal's structure and ground state.", "r²SCAN+rVV10 can give a metal moments that are too large, or that the real one lacks, and can choose the wrong order."], "caution": "Some of these results are doubtful; see the notes after them.", "values": {"sites": {"Mn": {"Vzz_1e21_V_per_m2": -0.51, "asymmetry": 0.0, "Vzz_axis": "along c", "isotope": "55Mn", "quadrupole_coupling_size_MHz": 4.1, "highest_NQR_line_MHz": 1.23}, "Ti": {"Vzz_1e21_V_per_m2": -0.72, "asymmetry": 0.0, "isotope": "49Ti", "quadrupole_coupling_size_MHz": 4.3, "highest_NQR_line_MHz": 0.922}, "Te": {"Vzz_1e21_V_per_m2": -7.88, "asymmetry": 0.33}}}, "structure": {"cell": {"a": 6.951, "c": 18.878}, "sites": [["Mn", "6c", 0, 0, 0.1602], ["Ti", "6c", 0, 0, 0.3315], ["Te", "18f", 0.0088, 0.3333, 0.2508]], "relaxed_in": "r²SCAN+rVV10", "starting_structure": "a calculated one from the Alexandria database"}, "ground_state": {"method": "r²SCAN+rVV10", "program": "dft", "energy_above_hull_meV_per_atom": 66, "magnetic_order": "antiferromagnetic"}, "notes_on_the_results": {"notes": ["By Löwdin's projections, Mn's d orbitals hold 5.45 electrons, and dxy + dx²−y² − (dxz + dyz)/2 − dz² is −0.02, with z along the axis of Vzz. These counts move charge from anions to cations, so they compare only between sites with like neighbours, and to about 0.03 electron. A positive imbalance makes Vzz more positive, but uneven p orbitals, which aren't counted, often outweigh it.", "At Ti and Te, a coarser mesh of k-points may change the gradient by up to a quarter, or by 0.04 × 10²¹ V/m² where it is small.", "The remaining notes are on the crystal's structure and ground state.", "The Mn and Ti ions lie on a symmetry axis and, by a rough count from the net moment, may have their d level partly filled, and no run started from a Jahn–Teller distortion that alternates from ion to ion. So r²SCAN+rVV10 could have missed a gap that needs such a distortion, or an order of the orbitals or charges.", "The ground state's bands, in r²SCAN+rVV10, touch or overlap only slightly, and that functional can close a real gap.", "Spin–orbit coupling takes the ground state's density of states at the Fermi level from 0.09 to 0.28 per eV per atom."]}, "run_times": {"this_property": ["r²SCAN+rVV10 single point with electric field gradients, 2 runs (10 atoms, spin-polarised): 3.1 min (9×9×9 k-mesh) and 6.8 min (12×12×12 k-mesh) on 16 vCPUs (Intel Xeon).", "r²SCAN+rVV10 single point (10 atoms, 7×7×7 k-mesh, spin-polarised): 84 s on 16 vCPUs (Intel Xeon).", "Together these used 3.0 vCPU-hours."]}}